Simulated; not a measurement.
{"formula": "Sr3RuN3", "space_group": "P6_3/m", "property": "relaxed structure and formation energy", "method": {"name": "r²SCAN", "program": "dft", "known_error": "On compounds other than oxides and halides in our tests, it missed measured formation enthalpies by 0.06 eV per atom and volumes by 1.6% on average. Its competing phases and elements may have used one too. Put on one zero, their energies agreed within 0.13 meV per atom in nine of ten, but about one magnetic run in fifty ended in another state."}, "notes": ["A learned potential took the relaxation's first steps, and DFT finished it. No distortion of lower symmetry was looked for, except any that an order of spins or orbitals brings, so the crystal may be unstable against one.", "The hull is built from a list of measured and predicted phases of these elements, in the same method. Most of those were relaxed by a learned potential and then loosely by DFT, which in a few left the potential's cell as it was.", "In our tests the cohesive energies of 22 transition metals missed by 0.4 eV per atom on average, and a compound carries its elements' errors in proportion.", "The states at the Fermi level are averaged over about 0.1 eV.", "The formation energy is relative to fcc Sr (ferromagnetic in r²SCAN, unlike the real metal; the moments lower that metal by about 8 meV per Sr atom), hcp Ru and N₂ molecules.", "Our list of phases has no other structure of this formula, so none was compared.", "The relaxed crystal is itself among the listed phases, one from the Materials Project.", "The calculation leaves out spin–orbit coupling, which is strong on Ru, and can change or remove the moments, and with them the order and any gap.", "r²SCAN can give a metal moments that are too large, or that the real one lacks, and can choose the wrong order."], "caution": "Some of these results are doubtful; see the notes after them.", "values": {"formation_energy_eV_per_atom": -0.717, "energy_above_hull_meV_per_atom": 0, "cohesive_energy_eV_per_atom": 4.44, "band_gap_eV": 0.0, "states_at_fermi_level_per_eV_per_atom": 0.18, "unenhanced_sommerfeld_coefficient_mJ_per_K2_per_mol_of_atoms": 0.43, "density_g_per_cm3": 4.88, "volume_Å3_per_atom": 19.75, "magnetic_order": "antiferromagnetic", "kind_of_order_is_decided_in_this_method": true, "net_moment_μB_per_formula_unit": 0.0, "dimensions_of_bonding": 3, "is_polar": false, "nearest_neighbours_Å": {"Ru–N": 1.85, "Sr–N": 2.67}, "neighbours": {"Sr": "5 N at 2.67 to 2.87 Å", "Ru": "3 N at 1.85 Å [RuN₃ trigonal plane]", "N": "1 Ru at 1.85 Å and 5 Sr at 2.67 to 2.87 Å"}, "shortest_distances_of_other_pairs_Å": {"Sr–Ru": 3.22, "Sr–Sr": 3.63}, "lowest_mixture_of_other_formulas": [{"formula": "Sr8Ru3N8", "space_group": "C2/m", "share_of_atoms": 0.905, "formation_energy_eV_per_atom": -0.694, "structure_is_by_analogy": true}, {"formula": "SrN", "space_group": "C2/m", "share_of_atoms": 0.095, "formation_energy_eV_per_atom": -0.679, "structure_is_from": "the Materials Project"}], "energy_above_that_mixture_meV_per_atom": -24}, "structure": {"cell": {"a": 7.787, "c": 5.266}, "sites": [["Sr", "6h", 0.357, 0.0916, 0.25], ["Ru", "2c", "1/3", "2/3", 0.25], ["N", "6h", 0.1092, 0.6908, 0.25]], "relaxed_in": "r²SCAN", "before_relaxation": {"source": "a calculated one from the Materials Project", "space_group": "P6_3/m", "cell": {"a": 7.78, "c": 5.297}, "sites": [["Sr", "6h", 0.357, 0.0925, 0.25], ["Ru", "2c", "1/3", "2/3", 0.25], ["N", "6h", 0.1085, 0.6908, 0.25]]}}, "notes_on_the_results": {"notes": ["Through its 5 N, Sr shares edges with 6 Sr and 1 Ru, and corners with 8 Sr (Sr–N–Sr 85 to 170°) and 3 Ru. Through its 3 N, Ru shares edges with 3 Sr, and corners with 9 Sr.", "It has no gap, as the valence and conduction bands overlap, by at least 0.41 eV.", "Its bands, in r²SCAN, touch or overlap only slightly, and that functional can close a real gap."]}, "run_times": {"relaxation_and_ground_state": ["The learned potential PET-MAD, first guess at the structure, which DFT may not use (14 atoms): 13 s on 4 vCPUs (AMD EPYC).", "r²SCAN single point, 2 runs (14 atoms): 14 s (200 k-points, light settings) and 15 s (45 k-points, spin-polarised) on 4 vCPUs (AMD EPYC).", "r²SCAN single point, 11 runs (spin-polarised): from 9 s (14 atoms, 200 k-points, light settings) to 41 s (28 atoms, 192 k-points) on 16 vCPUs (AMD EPYC), summing to 3.7 min.", "r²SCAN relaxation, 4 runs (spin-polarised): from 14 s (14 atoms, 175 k-points, 6 steps) to 87 s (28 atoms, 81 k-points, 7 steps) on 16 vCPUs (AMD EPYC), summing to 3.0 min.", "r²SCAN single point with band energies, 2 runs (28 atoms, 192 k-points, spin-polarised): 50 s (bands at 25 k-points) and 59 s (bands at 88 k-points) on 16 vCPUs (AMD EPYC).", "Together these used 2.3 vCPU-hours."]}}